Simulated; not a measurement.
{"step": "Mo(CO)6* → Mo(CO)5* + CO*", "covered_by": "O*, 8 in the cell, or 4.6 a nm²", "face": "Mo(110)", "about": "Part of a network of reactions for the thermal atomic layer deposition of Mo on itself. The slab was cut from the crystal at rev-vdW-DF2's lattice (a = 3.149 Å), and is 6.7 Å thick, with its lowest 50% of atoms held. In rev-vdW-DF2's tests of this slab with Cl, CO and an adatom, a finer k-mesh than the energies' moved an energy of adsorption by up to 0.03 eV (1.5%), a wider cell (where the site was the same) by 0.02 eV (0.8%), and more held layers by 0.02 eV (0.9%), where the percentages are of those energies' mean size. ", "method": "Plane-wave PAW DFT in our DFT code. rev-vdW-DF2 made the structures and vibrations, from starts that learned potentials proposed, and r²SCAN+rVV10, optB88-vdW and RPBE are single points on those structures. optB88-vdW is close kin to rev-vdW-DF2, so their agreement shows little. RPBE has no dispersion, so it binds large fragments too weakly, to the slab and to each other. A star marks what is adsorbed. Energies are electronic, with no zero-point energy unless they say so. PET-MAD ran with D3 dispersion. The slab is Mo100, with its lowest 50 atoms held, in a cell of 1.75 nm² by 25 Å, with a dipole correction. Its k-mesh is 2×2 shifted for structures and 3×3 for energies, which are extrapolated from a Gaussian smearing of 0.2 eV. Each energy had a search for lower electronic states. rev-vdW-DF2's also tested for a magnet, and the other methods have spin only where it found one. In a bond or a structure the slab's atoms are marked (s) and the layer's (l), and z is from the slab's highest atom under the layer alone. Atoms count as bonded within 1.22 times the sum of their covalent radii plus 0.1 Å, and hollows of different stacking aren't told apart. Wavenumbers are with the slab held still, so by the reduced mass the stretch of a bond to one of its atoms is too low, by up to about half where that atom is much the lighter. The layer is held still too, so the stretch of a heavy atom's bond to one of its light atoms can be several times too low. The layer's copies are spectators, and whatever the equation names is added to them. Every structure has that same count, which stay whole on the slab but are arranged anew, and its energy is taken against the layer alone, as its own search arranged it, which needn't be the lowest way. What is added can squeeze the spectators into the rest of a small cell, which can cost more than on a wide face at this coverage. Only a metal atom that is added, bare or in a complex, may bond to spectators, and not if one of its ligands is their like. Any other bond to one counts as another species, and so as another step. Whether such a layer would form, or last at a process's temperature, isn't tested here. Each reactant and product is at its lowest found, in a cell of its own with the whole layer. But Mo(CO)6* was sought by landing the free molecule, so a lower form may lie behind a barrier. A path may pass through such a form, and the values still count from the given one.", "the_layer_alone_in_rev-vdW-DF2": {"copies_by_their_bonds": {"O to 3 Mo": 8}}, "search": "The learned potential PET-MAD began 18 scans and 40 guesses with the bonds half made, tried tops in 64 further arrangements of the spectators, and refined the lowest. DFT tried 3 of its lowest paths, and a lower one may exist. Moves between sites, of the spectators too, are taken to be faster than the step.", "known_errors": ["Against 15 barriers of small molecules on Ru, Rh, Ir and NiAl, derived from measurements (three are those of functionals that match molecular beams, one of them RPBE), the mean absolute error was 0.41 eV (46% of the mean size) in rev-vdW-DF2, 0.50 (55%) in r²SCAN+rVV10, 0.35 (39%) in optB88-vdW and 0.16 (18%) in RPBE. On average rev-vdW-DF2 put the 7 from the gas 0.56 eV (77%) too low, the 5 splittings on the surface 0.29 eV (31%) too low and the 3 recombinations 0.28 eV (22%) too high. In rev-vdW-DF2, 29 differences between them of over 0.2 eV (0.87 on average) were 58% off, and 86% had the right sign. So rev-vdW-DF2 missed our pass mark (0.2 eV and 25%, with differences under 50% off and 85% right in sign). RPBE met it. Trends between faces are barely tested. No measured case had a halogen, a precursor or a large ligand, or was on Mo or a silicide.", "In all 26 whole reactions that were checked against tabulated enthalpies (of metal halides, carbonyls and RuO₄), all four methods put the way from the gaseous precursor to the film too far uphill, by a mean 1.6 to 1.9 eV a molecule (47% to 57% of the mean size). Their spread doesn't show this error, and how it's shared among the steps is unknown.", "That check is of clean faces. Among spectators only two values were checked, water's binding among O on Ru and CO's barrier to burning among O on Rh (with 0.44 of a layer, against the measured 0.5), and the mean absolute error was 0.18 eV (20% of the mean size) in rev-vdW-DF2, 0.33 (37%) in r²SCAN+rVV10, 0.18 (21%) in optB88-vdW and 0.27 (30%) in RPBE. These are too few for a pass.", "A lower arrangement may exist. A fragment that is no step's reactant has seldom had such a start.", "Of 161 random states and tops on covered faces, a search twice as long from another seed found one lower by over 0.1 eV for 29 (18%), by 1.12 eV at most, and only a higher one for 25. It found one for 1 of the 2 that had none.", "In 14 random cases with no spin in the narrower cells, VASP's r²SCAN+rVV10 gave the saddles' heights over their two ends within 0.008 eV of this program's on average (1.0% of their mean size), and 0.04 eV at worst."], "outcome": "The top is a saddle that was converged on DFT's forces, with a negative curvature along its mode. DFT relaxations from its two sides gave the structures before and after it. Those could stop at 0.05 eV/Å, so either may be a shelf and no true minimum.", "top_above_the_reactants_eV": {"covered": {"rev-vdW-DF2": 0.31, "r²SCAN+rVV10": 0.25, "optB88-vdW": 0.33, "RPBE": 0.4, "range": "0.15 eV, 47% of their mean size (0.08 eV without RPBE)"}, "clean": {"rev-vdW-DF2": 0.08, "r²SCAN+rVV10": 0.11, "optB88-vdW": 0.03, "RPBE": -0.08}}, "top_above_the_free_molecule_eV": {"covered": {"rev-vdW-DF2": -3.89, "r²SCAN+rVV10": -4.5, "optB88-vdW": -3.6, "RPBE": -1.26, "range": "3.24 eV, 98% of their mean size (0.90 eV without RPBE)", "signs": "agree"}, "clean": {"rev-vdW-DF2": -4.61, "r²SCAN+rVV10": -5.15, "optB88-vdW": -4.38, "RPBE": -2.14}}, "rise_of_the_top_from_the_clean_face_eV": {"rev-vdW-DF2": 0.72, "r²SCAN+rVV10": 0.65, "optB88-vdW": 0.77, "RPBE": 0.88, "range": "0.23 eV, 30% of their mean size (0.12 eV without RPBE)", "signs": "agree"}, "entrance": "PET-MAD pressed the molecule through the layer onto the slab and lifted it off in several ways, and DFT relaxed only the highest point of the lowest one or two, with the height of its centre held and springs that keep its bonds from stretching far, which can raise it. A point whose layer then moved by over 0.8 Å is passed over, so the easiest way in may be lower. It lay 3.6 Å from the slab, and at -0.31 eV against the free molecule in rev-vdW-DF2. So no clear barrier over the gas was seen, but the potential may hide one further in.", "rates": {"about": "By transition-state theory, at kT/h over the highest in free energy of the top and the two sides, with no tunnelling, diffusion or count of equivalent paths. Where two fragments meet, a constant is per site, and is to be multiplied by both coverages. The adsorbate's atoms vibrate harmonically on a rigid slab, with imaginary modes and those under 50 cm⁻¹ raised to that, which understates the entropy of what is loosely bound. They leave out the layer's own vibrations and the entropy of its arrangements. The products apart have no energy here, so no rise to them is counted.", "°C": [200, 300, 400], "forward": {"rev-vdW-DF2_zero_point_change_to_the_top_eV": -0.01, "rev-vdW-DF2_prefactor_over_the_top_at_300_°C_per_s": "2.3e+12", "log10_rate_constant_per_s": {"rev-vdW-DF2": [9.2, 9.7, 10.1], "r²SCAN+rVV10": [9.8, 10.2, 10.6], "optB88-vdW": [9.0, 9.6, 10.0], "RPBE": [8.2, 9.0, 9.5], "range": [1.6, 1.2, 1.1], "range_without_RPBE": [0.8, 0.6, 0.6]}}, "from_the_gas": {"about": "Of an ideal gas that is trapped at every collision, and then either leaves or takes this step, on 15 sites a nm². It assumes a free way to where the path begins, which may be a ready hole in the layer, so the real chance may be orders of magnitude lower.", "collisions_per_site_and_s_at_10_Pa": [5000.0, 4500.0, 4200.0], "log10_chance_per_collision_if_the_way_in_is_free": {"rev-vdW-DF2": [0.0, 0.0, 0.0], "r²SCAN+rVV10": [0.0, 0.0, 0.0], "optB88-vdW": [0.0, 0.0, 0.0], "RPBE": [0.0, 0.0, 0.0], "range": [0.0, 0.0, 0.0], "range_without_RPBE": [0.0, 0.0, 0.0]}}}, "in_rev-vdW-DF2": {"apart": {"Mo(CO)6*": "Mo to 3 Mo; C to 2 Mo; O to 1 Mo (×2); C to 4 Mo; O to 2 Mo; C to 3 Mo"}, "along_the_path": {"before": {"eV_against_the_top_on_the_structures_mesh": -0.1, "parting_Mo1–C6_Å": 2.24, "bonded": "Mo to 4 Mo; C to 3 Mo (×3); O to 2 Mo (×2); O to 1 Mo"}, "top": {"eV_against_the_top_on_the_structures_mesh": 0.0, "parting_Mo1–C6_Å": 2.79, "bonded": "Mo to 4 Mo; C to 3 Mo (×2); O to 2 Mo (×2); C to 2 Mo; O to 1 Mo"}, "after": {"eV_against_the_top_on_the_structures_mesh": -0.18, "parting_Mo1–C6_Å": 3.48, "bonded": "Mo to 4 Mo; C to 3 Mo (×3); O to 2 Mo (×3)"}}, "at_the_top": {"bonds_to_the_slab_Å": {"Mo1–Mo(s)": [2.67, 3.01, 3.15, 3.21], "C4–Mo(s)": [2.06, 2.21, 2.34], "O5–Mo(s)": [2.13, 2.25], "C6–Mo(s)": [2.0, 2.31], "O7–Mo(s)": [2.42], "C12–Mo(s)": [2.08, 2.29, 2.29], "O13–Mo(s)": [2.11, 2.34]}, "own_bonds_Å": {"Mo1–C2": 2.03, "C2–O3": 1.15, "Mo1–C4": 2.28, "C4–O5": 1.36, "C6–O7": 1.21, "Mo1–C8": 2.04, "C8–O9": 1.15, "Mo1–C10": 2.0, "C10–O11": 1.15, "Mo1–C12": 2.25, "C12–O13": 1.35}, "bader_charge_e": -2.8, "bader_charges_e": {"Mo1": 1.17, "C2": 0.87, "O3": -1.08, "C4": -0.23, "O5": -1.04, "C6": 0.36, "O7": -1.12, "C8": 0.84, "O9": -1.1, "C10": 0.87, "O11": -1.09, "C12": -0.2, "O13": -1.04}, "work_function_eV": {"the_layer_alone": 5.01, "with_it": 5.42}, "wavenumbers_cm-1": "44i 36 46 55 64 71 80 106 117 154 165 228 265 271 276 299 329 337 376 385 393 400 404 413 426 434 437 462 480 497 522 538 548 1024 1071 1585 1969 1978 2012", "to_the_nearest_spectators_Å": ["O13–O(l) 2.78", "O5–O(l) 2.86", "O5–O(l) 3.03"], "structure_Å": "Mo1 0.00 0.00 2.21; C2 -0.84 1.36 3.46; O3 -1.34 2.08 4.21; C4 0.83 -1.91 1.29; O5 1.32 -3.12 1.66; C6 0.82 2.58 1.54; O7 0.67 3.57 2.23; C8 1.79 0.14 3.19; O9 2.78 0.22 3.77; C10 -0.67 -1.38 3.48; O11 -1.08 -2.21 4.17; C12 -2.07 0.11 1.33; O13 -3.36 0.07 1.73; Mo(s) -0.80 -1.22 -0.04; Mo(s) -1.52 1.49 -0.12; Mo(s) 2.02 -0.95 -0.10; Mo(s) 1.19 1.51 -0.11; Mo(s) 0.09 -3.76 0.05; Mo(s) 2.81 -3.64 0.06; Mo(s) 0.15 4.09 -0.08; Mo(s) -3.44 -1.18 0.03; Mo(s) -4.25 1.38 0.01; O(l) -4.99 -2.09 1.11; O(l) -0.26 -5.46 1.15; O(l) 4.27 -2.70 1.14"}}, "notes": ["Where a top lies below the reactants or the products, the barrier is only the rise to the higher of those."], "run_times": ["a search for a fragment's layers with the learned potential PET-MAD (137 atoms): 3,365 s on 16 vCPUs (AMD EPYC).", "anneals by molecular dynamics, and relaxations with a learned potential, and not DFT (108 atoms): 168 s on one shared H100.", "relaxations with a learned potential, and not DFT (108 atoms): 2 s on one shared H100.", "rev-vdW-DF2 relaxation of a slab in our DFT code, 4 runs (108 atoms): 84 to 111 s each on 16 vCPUs (AMD EPYC).", "rev-vdW-DF2 single point on a slab in our DFT code, with a search for lower electronic states, 4 runs (108 to 121 atoms): 52 to 732 s each on 16 vCPUs (AMD EPYC).", "a search for a fragment's poses with the learned potential PET-MAD (113 atoms): 598 s on 16 vCPUs (AMD EPYC).", "a search for a step's saddles with the learned potential PET-MAD, 2 runs (113 to 121 atoms): 1,809 to 2,771 s each on 16 vCPUs (AMD EPYC).", "a search for a fragment's poses among spectators with the learned potential PET-MAD (121 atoms): 730 s on 16 vCPUs (AMD EPYC).", "rev-vdW-DF2 search for a saddle and its ends in our DFT code, with the learned potential PET-MAD choosing the steps (121 atoms): 2,533 s on 16 vCPUs (AMD EPYC).", "r²SCAN+rVV10 single point on a slab in our DFT code, with a search for lower electronic states, 2 runs (108 to 121 atoms): 346 to 394 s each on 16 vCPUs (AMD EPYC).", "optB88-vdW single point on a slab in our DFT code, with a search for lower electronic states, 2 runs (108 to 121 atoms): 77 to 191 s each on 16 vCPUs (AMD EPYC).", "RPBE single point on a slab in our DFT code, with a search for lower electronic states, 2 runs (108 to 121 atoms): 122 to 133 s each on 16 vCPUs (AMD EPYC).", "rev-vdW-DF2 force constants of an adsorbate by finite differences in our DFT code, 3 runs (121 atoms): 1,248 to 1,531 s each on 16 vCPUs (AMD EPYC, Intel Xeon)."]}